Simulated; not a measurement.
{"formula": "C16H15NO2", "space_group": "P-1", "property": "effective masses", "method": {"name": "r²SCAN+rVV10 without spin–orbit coupling or phonons, as the bare bands' conductivity masses, averaged over each edge's carriers at 300 K", "program": "The DFT code and BoltzTraP2 26.3.1"}, "notes": ["A carrier's mass is the harmonic mean over directions.", "The distance to the next band is the least at one k-point, among the states within 0.1 eV of the edge.", "A density-of-states mass gives the effective density of states at 300 K, and can lie under the conductivity mass where a band isn't parabolic.", "Values are capped at 50 mₑ. A heavier mass is only rough, and the interpolation's noise can make it far too light.", "Coordinates of k are in the reciprocal axes of the conventional cell.", "The remaining notes are on the crystal's structure and ground state.", "In a crystal of molecules, the gap in r²SCAN+rVV10 was typically 35 to 45% narrower than by G₀W₀ in our tests."], "values": {"electron_mass_mₑ": "over 50", "electron_masses_by_direction_mₑ": {"at 2° from b": "over 50", "at 9° from the normal to the ab plane": "over 50", "at 12° from a": "over 50"}, "electron_density_of_states_mass_mₑ": 18, "effective_density_of_conduction_states_at_300_K_per_cm3": 1.9e+21, "conduction_bottom_at": "zone-boundary point k = (0.5, 0, 0)", "distance_to_the_next_conduction_band_eV": 0.27, "hole_mass_mₑ": 6.9, "hole_masses_by_direction_mₑ": {"at 6° from [011]": 2.9, "at 25° from the normal to the bc plane": 18, "at 7° from [11−1]": 32}, "hole_density_of_states_mass_mₑ": 7.2, "effective_density_of_valence_states_at_300_K_per_cm3": 4.9e+20, "valence_top_at": "zone-boundary point k = (0, 0, 0.5)", "distance_to_the_next_valence_band_eV": 0.07}, "structure": {"cell": {"a": 7.692, "b": 8.187, "c": 10.315, "alpha": 81.22, "beta": 79.98, "gamma": 80.71}, "sites": [["C", "2i", 0.0436, 0.2717, 0.0443], ["C", "2i", 0.0603, 0.5644, 0.329], ["C", "2i", 0.0717, 0.7331, 0.309], ["C", "2i", 0.0862, 0.5244, 0.686], ["C", "2i", 0.1271, 0.7363, 0.9041], ["C", "2i", 0.1249, 0.8244, 0.6628], ["C", "2i", 0.1433, 0.2794, 0.383], ["C", "2i", 0.1785, 0.8395, 0.7767], ["C", "2i", 0.2007, 0.4466, 0.3661], ["C", "2i", 0.232, 0.7815, 0.3244], ["C", "2i", 0.2812, 0.6537, 0.9735], ["C", "2i", 0.304, 0.961, 0.7816], ["C", "2i", 0.3615, 0.4929, 0.3784], ["C", "2i", 0.3752, 0.6635, 0.3563], ["C", "2i", 0.3983, 0.7835, 0.9859], ["C", "2i", 0.4623, 0.873, 0.8496], ["H", "2i", 0.0389, 0.1758, 0.7178], ["H", "2i", 0.0811, 0.3441, 0.9492], ["H", "2i", 0.1506, 0.2049, 0.0961], ["H", "2i", 0.1587, 0.9057, 0.5715], ["H", "2i", 0.2327, 0.5889, 0.0705], ["H", "2i", 0.2447, 0.9131, 0.3122], ["H", "2i", 0.2335, 0.059, 0.841], ["H", "2i", 0.3198, 0.8743, 0.0486], ["H", "2i", 0.3614, 0.5603, 0.9137], ["H", "2i", 0.3487, 0.0206, 0.6816], ["H", "2i", 0.4736, 0.4016, 0.4024], ["H", "2i", 0.4532, 0.0348, 0.1425], ["H", "2i", 0.4571, 0.2172, 0.2124], ["H", "2i", 0.5002, 0.7038, 0.3631], ["H", "2i", 0.5113, 0.7238, 0.0356], ["O", "2i", 0.2235, 0.1446, 0.4195], ["O", "2i", 0.2283, 0.4667, 0.7206], ["N", "2i", 0.0271, 0.6953, 0.6533]], "relaxed_in": "r²SCAN+rVV10", "starting_structure": "a measured one from the Crystallography Open Database"}, "ground_state": {"method": "r²SCAN+rVV10", "program": "dft", "energy_above_hull_meV_per_atom": 187, "magnetic_order": "none"}, "notes_on_the_results": {"notes": ["The conduction band comes within 0.02 eV of its bottom at the zone-boundary point k = (0, 0, 0.5) too.", "Electrons, whose edge lies at the zone-boundary point k = (0.5, 0, 0): 65 mₑ at 2° from b, 220 at 9° from the normal to the ab plane and 900 at 12° from a, with a harmonic mean of 140. Their band comes within 0.02 eV of that edge at the zone-boundary point k = (0, 0, 0.5), where the gap counts as direct. Their density-of-states mass, with all bands and valleys, is 18.0 mₑ. At the edge's own wavevector, the next band lies 0.34 eV higher. Among the states within 0.1 eV of the edge, that vertical distance falls to about 0.27 eV.", "The remaining notes are on the crystal's structure and ground state.", "Its volume ends 6% smaller than in the measured structure from which it began. The calculation leaves out thermal and zero-point expansion."], "on_the_method": {"known_error": "We have no test on crystals of molecules or on bands as narrow as its electrons' and holes', whose masses depend strongly on the functional, and whose real carriers often hop as small polarons."}}, "run_times": {"this_property": ["r²SCAN+rVV10 single point with band energies, 5 runs (68 atoms, 18 k-points): from 22 s (bands at 50 k-points) to 87 s (bands at 320 k-points) on 16 vCPUs (Intel Xeon), summing to 4.9 min.", "BoltzTraP2, band interpolation and Boltzmann transport (68 atoms, 4 bands, 423 irreducible k-points): 6 s on 4 vCPUs (AMD EPYC).", "Together these used 79 vCPU-minutes."]}}